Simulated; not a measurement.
{"formula": "Zr5Pd", "space_group": "P4/mmm", "property": "relaxed structure and formation energy", "method": {"name": "r²SCAN", "program": "dft", "known_error": "On alloys and other crystals with few anions or none in our tests, it missed measured formation enthalpies by 0.05 eV per atom and volumes by 1.5% on average. Its competing phases and elements may have used any of our builds. Put on one zero, their energies agreed within 0.13 meV per atom in nine of ten, but about one magnetic run in fifty ended in another state."}, "notes": ["A learned potential took the relaxation's first steps, and DFT finished it. No distortion of lower symmetry was looked for, except any that an order of spins or orbitals brings, so the crystal may be unstable against one.", "The hull is built from a list of measured and predicted phases of these elements, in the same method. Most of those were relaxed by a learned potential and then loosely by DFT, which in a few left the potential's cell as it was.", "In our tests the cohesive energies of 22 transition metals missed by 0.4 eV per atom on average, and a compound carries its elements' errors in proportion.", "The states at the Fermi level are averaged over about 0.1 eV.", "A label such as Zr1 counts that element's sites, in the structure's order.", "The formation energy is relative to ω-Zr (lower in r²SCAN than its usual form) and fcc Pd (ferromagnetic in r²SCAN, unlike the real metal; the moments lower that metal by about 10 meV per Pd atom).", "Our list of phases has no other structure of this formula, so none was compared."], "values": {"formation_energy_eV_per_atom": -0.207, "energy_above_hull_meV_per_atom": 38, "cohesive_energy_eV_per_atom": 5.63, "band_gap_eV": 0.0, "states_at_fermi_level_per_eV_per_atom": 1.04, "unenhanced_sommerfeld_coefficient_mJ_per_K2_per_mol_of_atoms": 2.44, "density_g_per_cm3": 7.19, "volume_Å3_per_atom": 21.67, "magnetic_order": "none", "dimensions_of_bonding": 3, "is_polar": false, "nearest_neighbours_Å": {"Zr–Pd": 2.89, "Zr–Zr": 3.14}, "neighbours": {"Zr1": "12 Zr (8 at 3.20 and 4 at 3.27 Å) [cuboctahedron]", "Zr2": "4 Pd at 2.89 Å and 9 Zr (4 at 3.14, 4 at 3.27 and 1 at 3.46 Å)", "Zr3": "12 Zr (4 at 3.14, 4 at 3.20 and 4 at 3.27 Å) [cuboctahedron]", "Pd": "8 Zr at 2.89 Å and 4 Pd at 3.27 Å [distorted cuboctahedron]"}, "lowest_mixture_of_other_formulas": [{"formula": "Zr2Pd", "space_group": "I4/mmm", "share_of_atoms": 0.5, "formation_energy_eV_per_atom": -0.49, "structure_is_from": "the Materials Project"}, {"formula": "Zr", "share_of_atoms": 0.5}], "energy_above_that_mixture_meV_per_atom": 38}, "structure": {"cell": {"a": 3.274, "c": 12.126}, "sites": [["Zr", "1a", 0, 0, 0], ["Zr", "2g", 0, 0, 0.3573], ["Zr", "2h", 0.5, 0.5, 0.1827], ["Pd", "1d", 0.5, 0.5, 0.5]], "relaxed_in": "r²SCAN", "before_relaxation": {"source": "a calculated one from the Alexandria database", "space_group": "P4/mmm", "cell": {"a": 3.275, "c": 12.163}, "sites": [["Zr", "1a", 0, 0, 0], ["Zr", "2g", 0, 0, 0.3555], ["Zr", "2h", 0.5, 0.5, 0.1807], ["Pd", "1d", 0.5, 0.5, 0.5]]}}, "notes_on_the_results": {"notes": ["The relaxed crystal is itself among the listed phases, one from Alexandria.", "No lower state came from starting with parallel or opposed spins."]}, "run_times": {"relaxation_and_ground_state": ["The learned potential PET-MAD, first guess at the structure, which DFT may not use (6 atoms): 11 s on 4 vCPUs (AMD EPYC).", "r²SCAN single point, 18 runs: from 7 s (6 atoms, 256 k-points, light settings) to 25 s (12 atoms, 128 k-points, spin-polarised, light settings) on 4 vCPUs (AMD EPYC), summing to 4.2 min.", "r²SCAN relaxation (6 atoms, 288 k-points, 6 steps): 21 s on 4 vCPUs (AMD EPYC).", "r²SCAN single point with band energies (6 atoms, 324 k-points, bands at 164 k-points): 15 s on 4 vCPUs (AMD EPYC).", "Together these used 20 vCPU-minutes."]}}